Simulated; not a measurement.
{"material": "amorphous SiO₂/largely crystalline HfO₂ with an oxide layer of 50% La and 50% Sc", "family": "dipole layers between amorphous silica and largely crystalline hafnia", "design": {"dopant": "La", "codopant": "Sc", "share": 50}, "added_cations_1e14_per_cm2": {"La": 3.63, "Sc": 3.63}, "method": "Learned potentials made this structure. NEP89 quenched the two films, and PET-MAD relaxed them, and then, with every mass set to 25 u, melted the middle of the stack at 5000 K, held it at 3200 K for 4.5 ps, cooled it to 1400 K in 9 ps and then to 100 K, and relaxed it. r²SCAN at 500 eV (PAW, Γ point, dipole correction) then relaxed it for up to 12 steps, towards 0.12 eV/Å. Atoms tagged 0 stayed where the potentials put them, and those tagged 2 moved as one body. The undoped stacks' and crystalline oxides' values were calculated beforehand in the DFT code, with the same PAW files. A threshold shift is the vacuum step of a blank, which is the same stack with a layer of HfO₂, less this stack's.", "check_against_measurements": "This method missed its check: for six elements, differences between mean shifts were 0.32 V off, where 0.25 was allowed and predicting no change gives 0.44. That supports a large change's direction, and not its size. The other quantities are unchecked. Measured with Sc alone, in other stacks: −0.05 V for a whole film of its oxide, with fixed charge taken out (Adachi et al., ECS Transactions 11(4), 157, 2007).", "limits": "There is no silicon channel, gate metal or fixed charge, and the layer was put at the interface by hand. The potentials have no explicit long-range electrostatics. PET-MAD's energies favour large dipoles more than r²SCAN's do, so it probably exaggerates differences between layers. The slab's free faces can set its gap. The melt's height is fixed by an assumed volume for each oxide, which the added thickness mostly repeats.", "note": "This is one small glass. Its step scatters from glass to glass by 0.6 to 1.2 V, depending on the layer, so only the mean of many is a prediction. A state's shares are as the DFT code divides it among the atoms, and another division would give other shares.", "zero_of_the_shifts": "The blank only adds HfO₂ to HfO₂, which should shift nothing, yet its vacuum step lies 0.26 ± 0.05 V from that of the stack with no layer, for an unknown cause. So the zero of these shifts is unsure by about that much, and those from the blank were mostly more negative than the measured ones.", "threshold_shift_of_all_cells_V": {"mean": -0.437, "standard_error": 0.065, "cells": 128, "mean_from_the_stack_with_no_layer": -0.172}, "r2SCAN": {"vacuum_step_hafnia_less_silica_eV": -1.381, "slab_gap_eV": 4.214, "highest_filled_state_shares": {"O": 0.94, "Si": 0.0, "Hf": 0.05, "La": 0.0, "Sc": 0.0}, "lowest_empty_state_shares": {"O": 0.23, "Si": 0.01, "Hf": 0.02, "La": 0.21, "Sc": 0.54}, "threshold_shift_V": -0.144, "largest_force_left_eV_per_angstrom": 0.044, "dopants": {"La": {"effective_coordination_number": 5.33, "oxygen_bond_angstrom": 2.451, "share_of_its_oxygens_on_Si": 0.29, "share_of_its_oxygens_on_Hf": 0.62}, "Sc": {"effective_coordination_number": 4.68, "oxygen_bond_angstrom": 2.055, "share_of_its_oxygens_on_Si": 0.5, "share_of_its_oxygens_on_Hf": 0.44}}, "Si_O_Si_bridges": 41, "oxygens_on_one_Si": 14, "O_O_bonds": 0}, "structure_from_the_learned_potentials": {"cell_angstrom": [10.5, 10.5, 29.0], "elements": "O Si Si O O O Si O O O O Si O Si Si O Si Si O O O Si Si O O O O O O O O O Si O O O Si Si O O O Si O O O O Si O Si O Si O O O O Si O O Si Si O O Si Si O O Si O Si O O O Hf O O Hf O O Hf O O O Hf Hf Hf O O Hf O O Hf O O Hf O O O Hf O O O O O O Hf Hf O O O O O O O O O O O Hf Hf O O O O O O Hf Hf O O Hf O O Hf Hf Hf O O O O Hf O Hf Hf Hf O O La Sc O Sc La O La O O La Sc O O O O Sc O O", "tags": "11011110011110101111101110110111100101000000001100000110011111001001000012212211222112212211122211111112211121121222122111212212221122222111122111111111111111111111", "positions_angstrom": [[1.515, 2.758, 9.822], [1.708, 7.986, 9.338], [0.545, 3.571, 8.799], [3.011, 2.047, 11.857], [10.415, 4.676, 9.836], [8.089, 2.969, 12.044], [4.641, 1.809, 11.989], [4.433, 6.752, 5.212], [5.133, 9.379, 5.708], [9.407, 9.501, 10.629], [4.85, 5.492, 9.444], [10.006, 6.134, 10.39], [9.224, 0.589, 12.684], [8.955, 9.348, 6.849], [4.452, 4.733, 16.242], [5.259, 4.156, 5.268], [0.992, 8.236, 14.065], [9.388, 9.467, 12.259], [4.047, 7.383, 11.728], [5.131, 9.167, 10.013], [6.832, 5.363, 12.432], [8.358, 6.497, 8.102], [3.924, 8.84, 11.072], [5.345, 3.337, 11.973], [9.242, 4.896, 14.463], [4.256, 7.725, 7.65], [8.64, 6.561, 9.671], [9.719, 5.963, 11.972], [6.817, 6.023, 8.026], [5.589, 4.897, 15.079], [0.334, 8.9, 12.729], [8.241, 8.508, 12.839], [5.709, 0.083, 9.485], [9.848, 2.943, 7.825], [9.446, 10.3, 8.063], [4.148, 3.123, 16.415], [4.066, 5.213, 5.646], [1.786, 3.001, 11.438], [5.896, 3.523, 7.678], [5.955, 1.586, 5.753], [10.474, 4.151, 5.535], [6.244, 3.152, 6.132], [1.408, 8.662, 7.886], [2.59, 8.597, 5.645], [10.284, 9.016, 5.923], [8.441, 7.936, 7.422], [6.822, 3.957, 11.614], [9.422, 1.532, 10.203], [6.064, 0.06, 6.366], [7.864, 3.404, 5.946], [1.165, 8.214, 6.353], [2.559, 4.74, 5.198], [1.379, 4.453, 7.702], [7.313, 0.119, 9.582], [2.056, 4.451, 12.125], [1.242, 4.994, 6.15], [0.971, 6.608, 6.181], [2.506, 6.586, 9.185], [9.327, 1.95, 11.774], [8.908, 0.106, 9.565], [5.173, 1.229, 10.529], [6.969, 4.124, 9.995], [9.262, 3.897, 6.61], [3.867, 6.323, 8.439], [2.529, 9.029, 10.228], [5.434, 0.229, 7.866], [4.122, 8.143, 6.051], [0.447, 7.395, 10.134], [6.134, 4.733, 8.74], [9.126, 5.378, 7.252], [7.634, 10.082, 6.209], [3.843, 5.244, 7.245], [4.152, 9.847, 14.186], [5.542, 7.642, 21.985], [5.54, 10.366, 21.791], [0.083, 9.049, 17.187], [9.041, 7.642, 21.983], [7.293, 5.156, 23.746], [5.486, 5.392, 19.543], [3.62, 0.697, 15.616], [9.044, 10.365, 21.792], [0.291, 2.715, 23.796], [9.041, 3.863, 23.373], [8.836, 3.993, 19.273], [5.533, 1.62, 15.811], [3.79, 5.156, 23.746], [9.039, 2.391, 21.983], [5.504, 2.182, 19.518], [3.79, 7.964, 23.798], [7.291, 2.714, 23.802], [6.392, 8.305, 15.872], [1.135, 6.574, 14.004], [0.256, 2.727, 12.172], [9.043, 9.112, 23.375], [0.292, 7.964, 23.798], [0.292, 10.407, 23.749], [5.188, 5.291, 17.593], [2.09, 3.867, 19.843], [0.907, 3.076, 16.013], [9.336, 7.432, 17.666], [7.332, 6.402, 20.033], [7.78, 9.158, 19.658], [3.117, 5.432, 15.657], [0.29, 5.157, 23.746], [2.042, 3.862, 23.373], [9.005, 7.62, 19.555], [2.109, 5.336, 18.565], [10.454, 8.546, 15.271], [7.291, 10.405, 23.748], [7.126, 1.139, 20.192], [8.922, 2.188, 18.569], [9.043, 5.116, 21.789], [5.739, 8.142, 17.657], [2.042, 10.365, 21.791], [5.542, 5.116, 21.79], [5.542, 2.391, 21.986], [4.95, 7.978, 14.583], [5.542, 3.863, 23.373], [7.291, 6.527, 22.273], [2.258, 2.265, 18.662], [2.971, 9.089, 19.382], [0.149, 3.891, 19.944], [2.042, 2.39, 21.984], [8.942, 4.58, 17.375], [3.791, 2.715, 23.799], [3.791, 1.276, 22.274], [8.978, 0.32, 19.477], [7.292, 7.964, 23.8], [2.04, 5.116, 21.79], [2.042, 9.112, 23.374], [1.36, 0.207, 17.45], [0.259, 1.111, 20.223], [0.29, 6.526, 22.272], [5.542, 9.112, 23.375], [0.29, 1.276, 22.273], [2.041, 7.642, 21.982], [3.791, 10.406, 23.75], [4.222, 3.8, 19.85], [9.048, 10.408, 17.413], [2.061, 7.286, 19.358], [3.944, 6.661, 20.126], [7.29, 1.276, 22.275], [3.791, 6.527, 22.272], [1.944, 0.329, 19.448], [0.277, 6.714, 20.182], [5.591, 1.233, 17.802], [5.381, 9.243, 19.566], [8.182, 6.58, 13.289], [3.909, 1.007, 20.168], [7.617, 4.824, 15.74], [4.141, 5.865, 13.294], [6.135, 10.225, 15.347], [0.823, 5.578, 16.513], [2.408, 8.917, 14.332], [3.967, 9.972, 12.213], [9.349, 1.975, 16.328], [0.327, 4.889, 13.203], [5.046, 1.312, 13.496], [0.011, 9.214, 19.35], [7.563, 6.826, 15.207], [1.56, 7.629, 17.488], [2.383, 1.925, 16.664], [6.798, 3.791, 19.529], [7.236, 2.746, 15.728]]}, "structure_after_r2SCAN": {"cell_angstrom": [10.5, 10.5, 29.0], "elements": "O Si Si O O O Si O O O O Si O Si Si O Si Si O O O Si Si O O O O O O O O O Si O O O Si Si O O O Si O O O O Si O Si O Si O O O O Si O O Si Si O O Si Si O O Si O Si O O O Hf O O Hf O O Hf O O O Hf Hf Hf O O Hf O O Hf O O Hf O O O Hf O O O O O O Hf Hf O O O O O O O O O O O Hf Hf O O O O O O Hf Hf O O Hf O O Hf Hf Hf O O O O Hf O Hf Hf Hf O O La Sc O Sc La O La O O La Sc O O O O Sc O O", "tags": "11011110011110101111101110110111100101000000001100000110011111001001000012212211222112212211122211111112211121121222122111212212221122222111122111111111111111111111", "positions_angstrom": [[1.527, 2.727, 9.782], [1.712, 7.99, 9.328], [0.545, 3.571, 8.799], [3.022, 1.998, 11.842], [10.429, 4.664, 9.841], [8.105, 2.922, 12.027], [4.656, 1.775, 11.937], [4.433, 6.752, 5.212], [5.133, 9.379, 5.708], [9.373, 9.469, 10.595], [4.849, 5.484, 9.442], [10.016, 6.131, 10.364], [9.267, 0.552, 12.664], [8.955, 9.348, 6.849], [4.508, 4.591, 16.023], [5.259, 4.156, 5.268], [1.036, 8.135, 13.9], [9.411, 9.43, 12.219], [4.036, 7.402, 11.657], [5.162, 9.157, 9.976], [6.87, 5.33, 12.352], [8.358, 6.497, 8.102], [3.934, 8.853, 11.009], [5.356, 3.312, 11.916], [9.298, 4.832, 14.38], [4.256, 7.725, 7.65], [8.637, 6.548, 9.67], [9.75, 5.946, 11.94], [6.817, 6.023, 8.026], [5.632, 4.736, 14.853], [0.38, 8.842, 12.586], [8.269, 8.494, 12.84], [5.724, 0.08, 9.465], [9.848, 2.943, 7.825], [9.446, 10.3, 8.063], [4.178, 2.992, 16.201], [4.066, 5.213, 5.646], [1.814, 2.949, 11.389], [5.896, 3.523, 7.678], [5.955, 1.586, 5.753], [10.474, 4.151, 5.535], [6.244, 3.152, 6.132], [1.408, 8.662, 7.886], [2.59, 8.597, 5.645], [10.284, 9.016, 5.923], [8.441, 7.936, 7.422], [6.844, 3.913, 11.571], [9.449, 1.513, 10.184], [6.064, 0.06, 6.366], [7.864, 3.404, 5.946], [1.165, 8.214, 6.353], [2.559, 4.74, 5.198], [1.379, 4.453, 7.702], [7.32, 0.148, 9.571], [2.09, 4.408, 12.031], [1.242, 4.994, 6.15], [0.971, 6.608, 6.181], [2.51, 6.587, 9.187], [9.35, 1.911, 11.752], [8.908, 0.099, 9.554], [5.164, 1.234, 10.466], [6.995, 4.087, 9.958], [9.262, 3.897, 6.61], [3.867, 6.323, 8.439], [2.532, 9.056, 10.188], [5.434, 0.229, 7.866], [4.122, 8.143, 6.051], [0.445, 7.394, 10.1], [6.134, 4.733, 8.74], [9.126, 5.378, 7.252], [7.634, 10.082, 6.209], [3.843, 5.244, 7.245], [4.197, 9.721, 14.082], [5.591, 7.47, 21.738], [5.59, 10.193, 21.545], [0.111, 8.936, 16.978], [9.09, 7.47, 21.737], [7.342, 4.984, 23.5], [5.556, 5.247, 19.31], [3.666, 0.554, 15.48], [9.093, 10.193, 21.546], [0.34, 2.543, 23.55], [9.09, 3.691, 23.127], [8.907, 3.869, 19.138], [5.594, 1.53, 15.596], [3.84, 4.984, 23.5], [9.089, 2.219, 21.737], [5.563, 2.053, 19.294], [3.84, 7.792, 23.552], [7.34, 2.542, 23.555], [6.464, 8.207, 15.711], [1.204, 6.486, 13.847], [0.285, 2.682, 12.135], [9.092, 8.94, 23.128], [0.341, 7.792, 23.551], [0.341, 10.235, 23.502], [5.314, 5.101, 17.354], [2.155, 3.723, 19.611], [0.946, 2.986, 15.768], [9.358, 7.31, 17.422], [7.399, 6.234, 19.803], [7.814, 9.007, 19.408], [3.177, 5.314, 15.474], [0.34, 4.985, 23.5], [2.091, 3.69, 23.126], [9.041, 7.476, 19.31], [2.146, 5.188, 18.334], [10.459, 8.421, 15.072], [7.34, 10.233, 23.502], [7.161, 0.972, 19.959], [8.973, 2.066, 18.421], [9.092, 4.944, 21.542], [5.791, 7.954, 17.468], [2.091, 10.193, 21.545], [5.591, 4.944, 21.544], [5.591, 2.219, 21.739], [5.009, 7.857, 14.452], [5.591, 3.691, 23.127], [7.34, 6.355, 22.026], [2.311, 2.13, 18.429], [3.002, 8.946, 19.126], [0.225, 3.697, 19.796], [2.091, 2.218, 21.737], [9.008, 4.46, 17.242], [3.841, 2.543, 23.553], [3.84, 1.104, 22.028], [9.013, 0.175, 19.252], [7.341, 7.792, 23.554], [2.09, 4.944, 21.544], [2.091, 8.94, 23.128], [1.383, 0.089, 17.214], [0.316, 0.942, 19.984], [0.34, 6.354, 22.026], [5.592, 8.94, 23.128], [0.339, 1.104, 22.027], [2.09, 7.47, 21.735], [3.84, 10.234, 23.503], [4.279, 3.664, 19.609], [9.072, 10.288, 17.187], [2.114, 7.137, 19.127], [3.997, 6.506, 19.882], [7.34, 1.104, 22.028], [3.84, 6.355, 22.026], [2.001, 0.197, 19.204], [0.319, 6.554, 19.931], [5.656, 1.118, 17.591], [5.413, 9.139, 19.323], [8.217, 6.541, 13.21], [3.959, 0.855, 19.926], [7.642, 4.712, 15.623], [4.155, 5.782, 13.149], [6.174, 10.117, 15.19], [0.828, 5.474, 16.319], [2.447, 8.809, 14.195], [3.996, 10.002, 12.133], [9.404, 1.898, 16.168], [0.353, 4.805, 13.107], [5.114, 1.288, 13.427], [0.024, 9.065, 19.12], [7.587, 6.692, 15.098], [1.581, 7.508, 17.278], [2.416, 1.814, 16.43], [6.863, 3.641, 19.349], [7.302, 2.643, 15.56]]}, "run_times": ["melt and quench of 2 cells with the learned potential PET-MAD, 64 runs (164 atoms): 2,180 to 5,998 s each on 4 vCPUs (AMD EPYC, Intel Xeon).", "r²SCAN relaxation, 128 runs (164 atoms): 141 to 934 s each on 16 vCPUs (AMD EPYC, Intel Xeon).", "HSE06 single point, 4 runs (164 atoms): 595 to 769 s each on 16 vCPUs (AMD EPYC, Intel Xeon)."]}